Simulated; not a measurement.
{"formula": "MgHgS2", "space_group": "P3m1", "property": "Seebeck coefficient against doping and temperature", "of": {"carriers": "electrons"}, "method": {"name": "Boltzmann equation at a constant relaxation time, on r²SCAN's bands with spin–orbit coupling", "program": "The DFT code and BoltzTraP2 26.3.1"}, "notes": ["BoltzTraP2 interpolated the bands from 183 k-points that symmetry leaves distinct, and misses further points near the edges by about 1 meV.", "Each mass is that of one parabolic band with as many electrons and the same conductivity or Seebeck coefficient.", "The values without an axis are for grains of all orientations side by side.", "While one sign of carrier conducts, the coefficient depends on how the relaxation time changes with energy, and not on its length. The second set of values has scattering in proportion to the density of states, which in doped crystals missed measurements by more, nearly always falling short, and sometimes had the wrong sign.", "The highest power factor is sought among the dopings of 10¹⁷ to 10²¹ per cm³ that give the coefficient the carriers' own sign, and leave the Fermi level within 0.5 eV of the gap.", "Doping only moves the Fermi level in the static crystal's bands, which is crude at 10²¹ per cm³. Phonon drag and polarons are left out, and whether the crystal can be so doped or so heated isn't calculated."], "caution": "Some of these results are doubtful; see the notes after them.", "values": {"net_doping_per_cm3": [1e+18, 1e+19, 1e+20, 1e+21], "seebeck_coefficient_microvolt_per_K": {"300 K": [-259, -98, -27, null], "600 K": [-351, -168, -54, null], "900 K": [-407, -219, -80, null]}, "seebeck_coefficient_with_scattering_by_density_of_states_microvolt_per_K": {"300 K": [-208, -60, -8, null], "600 K": [-293, -116, -17, null], "900 K": [-345, -159, -30, null]}, "seebeck_coefficient_by_axis_microvolt_per_K": {"a": {"300 K": [-259, -98, -27, null], "600 K": [-350, -168, -54, null], "900 K": [-406, -218, -80, null]}, "c": {"300 K": [-260, -99, -28, null], "600 K": [-352, -170, -55, null], "900 K": [-410, -221, -81, null]}}, "conductivity_over_relaxation_time_1e18_per_ohm_m_s": {"300 K": [0.17, 1.6, 11, null], "600 K": [0.15, 1.5, 11, null], "900 K": [0.14, 1.4, 11, null]}, "conductivity_over_relaxation_time_by_axis_1e18_per_ohm_m_s": {"a": {"300 K": [0.18, 1.7, 12, null], "600 K": [0.17, 1.6, 12, null], "900 K": [0.15, 1.5, 11, null]}, "c": {"300 K": [0.14, 1.3, 9.6, null], "600 K": [0.13, 1.2, 9.4, null], "900 K": [0.12, 1.1, 9.1, null]}}, "undoped_seebeck_coefficient_microvolt_per_K": {"600 K": -707, "900 K": -455}, "undoped_seebeck_coefficient_with_scattering_by_density_of_states_microvolt_per_K": {"600 K": -933, "900 K": -616}, "undoped_seebeck_coefficient_by_axis_microvolt_per_K": {"a": {"600 K": -636, "900 K": -395}, "c": {"600 K": -922, "900 K": -636}}, "undoped_conductivity_over_relaxation_time_1e18_per_ohm_m_s": {"600 K": 9.3e-05, "900 K": 0.0066}, "undoped_conductivity_over_relaxation_time_by_axis_1e18_per_ohm_m_s": {"a": {"600 K": 0.00011, "900 K": 0.0075}, "c": {"600 K": 7e-05, "900 K": 0.0049}}, "undoped_carriers_of_each_sign_per_cm3": {"600 K": 520000000000000.0, "900 K": 4e+16}, "fermi_level_above_the_conduction_band_bottom_eV": {"300 K": [-0.01, 0.1, 0.39, null], "600 K": [-0.08, 0.07, 0.38, null], "900 K": [-0.17, 0.03, 0.37, null]}, "conductivity_mass_in_electron_masses": {"300 K": [0.17, 0.18, 0.25, null], "600 K": [0.18, 0.19, 0.26, null], "900 K": [0.2, 0.21, 0.26, null]}, "seebeck_mass_in_electron_masses": {"300 K": [0.16, 0.16, 0.19, null], "600 K": [0.16, 0.17, 0.2, null], "900 K": [0.17, 0.17, 0.2, null]}, "highest_power_factor_over_relaxation_time_1e10_W_per_m_K2_s": {"300 K": 1.6, "600 K": 4.3, "900 K": 7.7}, "doping_at_that_power_factor_per_cm3": {"300 K": 5e+18, "600 K": 2e+19, "900 K": 3e+19}, "seebeck_coefficient_at_that_power_factor_microvolt_per_K": {"300 K": -136, "600 K": -135, "900 K": -134}, "gap_of_these_bands_eV": 1.13}, "structure": {"cell": {"a": 4.108, "c": 6.66}, "sites": [["Mg", "1a", 0, 0, 0], ["Hg", "1b", "1/3", "2/3", 0.4892], ["S", "1a", 0, 0, 0.6309], ["S", "1b", "1/3", "2/3", 0.105]], "relaxed_in": "r²SCAN", "starting_structure": "a calculated one from the Open Quantum Materials Database"}, "ground_state": {"method": "r²SCAN", "program": "dft", "energy_above_hull_meV_per_atom": 40, "magnetic_order": "none"}, "notes_on_the_results": {"notes": ["The bands have a gap of 1.13 eV, against a gap of 1.16 eV without spin–orbit coupling.", "Within 0.3 eV of their bottom, the conduction bands have minima at Γ (one valley).", "The undoped values hang on the gap, and the coefficient above all on the assumption that electrons and holes have the same relaxation time. At 600 and 900 K they hold only for a perfect crystal, since a real one's defects can outnumber so few carriers. At 600 K the coefficient can be tens of μV/K off, since the sums count no state over 18 kT from the Fermi level. At 300 K the gap is too wide for the sums to give them.", "A null Seebeck coefficient at one doping is where the Fermi level would lie over 0.5 eV beyond the gap, which wasn't calculated.", "The remaining notes are on the crystal's structure and ground state.", "Another structure of this formula, one from Alexandria in space group Pna2_1, lies 5 meV per atom below the crystal.", "Without spin–orbit coupling, a narrow gap in r²SCAN of a compound of Sb, Te, Hg or Tl can be too wide as well as too narrow."], "on_the_method": {"known_error": "In our only tests with gaps over 1 eV in r²SCAN, on three oxides and TiCoSb, whose gaps reach 2.2 eV, it fell short of all 14 measured coefficients, typically by a third."}}, "run_times": {"this_property": ["r²SCAN+SOC single point with band energies, 4 runs (4 atoms, 144 k-points): from 17 s (bands at 12 k-points) to 31 s (bands at 54 k-points) on 4 vCPUs (AMD EPYC), summing to 99 s.", "BoltzTraP2, band interpolation and Boltzmann transport (4 atoms, 8 bands, 183 irreducible k-points): 11 s on 4 vCPUs (AMD EPYC).", "BoltzTraP2, band interpolation and search for valleys (4 atoms, 8 bands, 183 irreducible k-points): 12 s on 4 vCPUs (AMD EPYC).", "Together these used 8.1 vCPU-minutes."]}}